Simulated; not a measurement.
{"formula": "NiS2", "space_group": "Pa-3", "property": "the elastic constants, and the bulk, shear and Young's moduli", "method": {"name": "small strains, starting from the crystal as relaxed in revPBE", "program": "our DFT code", "run_in": "revPBE", "as_run": ["Our DFT code strained the relaxed crystal, in revPBE."], "in_general": "The cell is strained slightly along each independent direction, its atoms are relaxed, and the elastic constants are read from the stresses, in the ground state's own method and magnetic order. The moduli are Hill's means for a dense polycrystal at 0 K. They say how a perfect crystal gives at first, and nothing of when it yields or breaks. Our DFT code, VASP or ABINIT gives the forces and stresses, and our own scripts fit the constants to them. Outside our DFT code they also relax the atoms, and they correct VASP's stress for its cutoff.", "caveats": ["The ground state's runs didn't search the filling of the open d or f shell, so a state of lower energy, perhaps with a gap, may have been missed."]}, "notes": ["Our DFT code strained the relaxed crystal, in revPBE."], "values": {"bulk_modulus_in_GPa": 84, "shear_modulus_in_GPa": 49, "Young's_modulus_in_GPa": 122}, "structure": {"cell": {"a": 5.693}, "sites": [["Ni", "4a", 0, 0, 0], ["S", "8c", 0.3937, 0.3937, 0.3937]], "relaxed_in": "revPBE", "starting_structure": "a measured one from the Crystallography Open Database"}, "notes_on_the_results": {"notes": ["Elastic constants in GPa (atoms relaxed under strains of about 2%, averaged over magnetic domains): C₁₁ = 139, C₁₂ = 56.3, C₄₄ = 54.3.", "A polycrystal, by Hill's mean: bulk modulus 83.7 GPa, shear modulus 48.6 GPa, Young's modulus 122 GPa, Poisson's ratio 0.26."]}, "run_times": {"this_calculation": ["Our DFT code, revPBE relaxation in a fixed cell for the elastic constants, 7 runs (12 atoms, 12×12×12 k-mesh, spin-polarised): from 90 s (2 steps) to 13 min (4 steps) on 16 vCPUs, summing to 56 min."]}}